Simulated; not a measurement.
{"formula": "CsAu(IO3)4", "space_group": "C2", "property": "spin–orbit splittings at the band edges", "method": {"name": "r²SCAN with spin–orbit coupling", "program": "dft", "known_error": "In our tests on 11 semiconductors with no atom heavier than tellurium, r²SCAN's split-off energies were typically 5% under the measured ones (in Carrier and Wei, arXiv:cond-mat/0403409), while its gaps are usually too narrow, and its spin splittings have had only one test against measurement (Sakano et al., arXiv:1205.3005)."}, "notes": ["The bands, and so the gap, were made self-consistent with spin–orbit coupling, with no atom moved.", "Coordinates of k are in the reciprocal axes of the conventional cell.", "The remaining notes are on the crystal's structure and ground state.", "In our tests on compounds of Rh, Ir, Pd, Pt or Au with oxygen or a halogen, the gap in r²SCAN was typically 30 to 50% narrower than HSE06's, which may itself be too wide."], "caution": "The crystal's structure or ground state is in some doubt; see the notes after the results.", "values": {"r²SCAN_gap_without_the_coupling_eV": 2.59, "r²SCAN_gap_with_the_coupling_eV": 2.6, "valence_top_at": "near k = (0, 0.17, 0.5)", "conduction_bottom_at": "near k = (0.92, 0.03, −0.21)", "valence_spin_splitting_meV": 17, "conduction_spin_splitting_meV": 21, "conduction_spin_splitting_coefficient_α_eV_Å": 0.09}, "measured": ["Measured: band gap 2.6 eV."], "structure": {"cell": {"a": 13.882, "b": 5.673, "c": 8.477, "beta": 108.63}, "sites": [["Cs", "2a", 0, -0.0013, 0], ["Au", "2b", 0, 0.8193, 0.5], ["I", "4c", 0.155, 0.5262, 0.349], ["I", "4c", 0.1788, 0.5765, 0.8308], ["O", "4c", 0.0334, 0.455, 0.2042], ["O", "4c", 0.0986, 0.8389, 0.7283], ["O", "4c", 0.1184, 0.8257, 0.4139], ["O", "4c", 0.1517, 0.3624, 0.5292], ["O", "4c", 0.202, 0.699, 0.0361], ["O", "4c", 0.2069, 0.1661, 0.2076]], "relaxed_in": "r²SCAN", "starting_structure": "a measured one from the Crystallography Open Database"}, "ground_state": {"method": "r²SCAN", "program": "dft", "energy_above_hull_meV_per_atom": 5, "magnetic_order": "none"}, "notes_on_the_results": {"notes": ["Without the coupling, neither edge is a threefold level that lies clear of the other bands, so no split-off energy is given.", "Spins at the valence edge: the band's two branches lie 17 meV apart. The edge lies 0.185 Å⁻¹ from the zone-boundary point k = (0, 0, 0.5), where time reversal makes them meet, and 13 meV higher than the band there. The mean of the two branches is higher at the edge too, and without the coupling the edge already lies 0.22 Å⁻¹ from that point. So it has been moved by something besides the splitting, and no linear coefficient describes it. Close to that point the band's branches part by 2αk, with α of 0.08 eV Å roughly along [2 0 1], 0.06 along [0 1 0], and under 0.05 at right angles to both, which doesn't count as the edge's.", "Spins at the conduction edge: the band's two branches lie 21 meV apart. The edge lies 0.182 Å⁻¹ from the zone-boundary point k = (1, 0, 0), where time reversal makes them meet, and 6.2 meV lower than the band there. Near that point they part by 2αk, with a linear coefficient α of 0.09 eV Å roughly along [1 0 3], under 0.05 along [3 0 −2], and next to nothing at right angles to both. The spins point towards the point or away from it, in a radial pattern, one way where k lies along [1 0 2] and the other way where it lies across that. Their component along any one axis makes up at most 79% of their squared length, with each direction of k weighted by its splitting squared. Rashba's pattern makes up 1% of the spins' squared length, with the same weights.", "The remaining notes are on the crystal's structure and ground state.", "The crystal lies 5 meV per atom above another structure of this formula, a measured one (COD 4336344) in space group P-1."]}, "run_times": {"this_property": ["r²SCAN+SOC single point with band energies (18 atoms, 36 k-points, with a search for the band edges over many further k-points): 92 s on 16 vCPUs (AMD EPYC)."]}}